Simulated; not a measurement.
{"formula": "Y4SnC2Bi", "space_group": "P-6m2", "property": "plasma frequency and Fermi velocity", "method": {"name": "r²SCAN", "program": "The DFT code and BoltzTraP2 26.3.1", "known_error": "In our tests on 28 metals, its plasma frequencies missed the measured ones by 13% in the median and were mostly too high, most of all in the magnets Fe and FeSn, at 1.7 and 2.6 times the measured."}, "notes": ["BoltzTraP2 interpolated the bands from 260 irreducible k-points. The sums over the Fermi surface are at 300 K, without spin–orbit coupling. The plasma frequency is Drude's, unscreened. All electrons are taken to have one mean free path λ, which isn't calculated. Correlations that make electrons heavier are left out."], "structure": {"cell": {"a": 3.668, "c": 15.548}, "sites": [["Y", "2g", 0, 0, 0.335], ["Y", "2h", "1/3", "2/3", 0.1641], ["Sn", "1a", 0, 0, 0], ["C", "2i", "2/3", "1/3", 0.2517], ["Bi", "1d", "1/3", "2/3", 0.5]], "relaxed_in": "r²SCAN", "starting_structure": "a calculated one from the Open Quantum Materials Database"}, "values": {"plasma_frequency_eV": 4.18, "rms_fermi_velocity_1e5_m_per_s": 6.04, "resistivity_times_mean_free_path_1e-16_ohm_m2": 22.3, "lowest_plasma_frequency_eV": 0.71, "highest_plasma_frequency_eV": 5.09, "resistivity_times_mean_free_path_along_best_axis_1e-16_ohm_m2": 15.4, "resistivity_times_mean_free_path_along_worst_axis_1e-16_ohm_m2": 250}, "ground_state": {"method": "r²SCAN", "program": "dft", "energy_above_hull_meV_per_atom": 95, "magnetic_order": "none"}, "notes_on_the_results": {"notes": ["The plasma frequency is 5.09 eV in the ab plane and 0.71 along c, with a root mean square of 4.18. On their own k-mesh, these sums have 0.41 states per eV and atom at the Fermi level.", "The resistivity times λ is 15.4 × 10⁻¹⁶ Ω m² in the ab plane and 250 along c, with a harmonic mean of 22.3."]}, "run_times": {"this_property": ["r²SCAN single point with band energies, 2 runs (8 atoms, 363 k-points): 31 s (bands at 42 k-points) and 32 s (bands at 111 k-points) on 4 vCPUs (Intel Xeon).", "r²SCAN single point with band energies, 3 runs (8 atoms, 363 k-points): from 8 s (bands at 260 k-points) to 12 s (bands at 320 k-points) on 16 vCPUs (AMD EPYC), summing to 31 s.", "BoltzTraP2, band interpolation and Boltzmann transport, 3 runs (8 atoms, 5 bands): from 6 s (42 irreducible k-points) to 7 s (111 irreducible k-points) on 4 vCPUs (AMD EPYC), summing to 19 s.", "Together these used 14 vCPU-minutes."]}}